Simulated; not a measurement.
{"formula": "AgPS", "space_group": "Pnma", "property": "point defect", "of": {"defect": "interstitial H"}, "method": {"name": "DD-RSH-CAM supercell at one k-point, with the atoms held where r²SCAN left them after a search in PBEsol, and corrected for its size", "program": "VASP 6.6.1, with our DFT code for the band gap and the permittivities, and pydefect 0.10.1 for the correction", "known_error": "Hydrogen's levels were 0.13 eV from measured ones on average in eight semiconductors."}, "notes": ["Those differ slightly, which adds to the error of any difference between the runs, and can by itself fail a check.", "Charges from +1 to −1 were calculated, in a supercell of 72 atoms whose images lie 11.8 Å apart. There, at one mean-value k-point, away from Γ, VASP relaxed 13 defect structures with PBEsol, and then, with r²SCAN, the best at each charge that the defect held. A relaxation stops, often at its first step in the second functional, once it is predicted to gain under 4 meV more in the first or 8 meV in the second, and that gain is counted. One that runs out of steps may have up to 50 meV left. The size correction (after Kumagai and Oba) uses a static permittivity of 9.6 to 10.6 by axis, from our DFT code's perturbation theory with r²SCAN. That functional gives this crystal a direct gap of only 0.49 eV, so the permittivity is a rough one, from a coarse k-mesh that avoids the points of high symmetry.", "Only its likeliest places were calculated, so a lower one may have been missed. Only the nearest neighbours are listed, so longer bonds may be left out.", "The remaining notes are on the crystal's structure and ground state.", "r²SCAN puts Cu's and Ag's filled d levels too high, so such a compound's gap is typically 0.6 to 1.1 eV too narrow, and can close."], "structure": {"cell": {"a": 11.992, "b": 3.541, "c": 5.878}, "sites": [["Ag", "4c", 0.1468, 0.25, 0.0913], ["P", "4c", 0.0013, 0.25, 0.3739], ["S", "4c", 0.3428, 0.25, 0.2666]], "relaxed_in": "r²SCAN", "starting_structure": "a calculated one from the Alexandria database"}, "values": {"host_band_gap_eV": 0.99, "stable_charges": [1, -1], "further_charges_may_be_stable": true, "transition_levels": [{"charges": "+1/-1", "above_valence_band_eV": 0.65, "below_conduction_band_eV": 0.34}]}, "ground_state": {"method": "r²SCAN", "program": "our DFT code", "energy_above_hull_meV_per_atom": 35, "magnetic_order": "none"}, "notes_on_the_results": {"notes": ["VASP then ran DD-RSH-CAM on three of the defect's structures and on the perfect cell, with the atoms held. Those are the states that were stable in r²SCAN or might become so, and the hybrid hasn't tested any other charge. The valence-band top is the perfect cell's highest level, moved by r²SCAN's step from its k-point to the true top, and the gap of 1.0 eV is DD-RSH-CAM's by our DFT code. DD-RSH-CAM's share of exact exchange falls from 100% at short range to 11% at long range, which is the inverse of the crystal's electronic permittivity, and is half way between at 0.4 Å.", "As the Fermi level rises through the gap, the defect's charge goes from +1 to −1. (+1/−1) lies 0.65 eV above the valence-band top and 0.34 eV below the conduction-band bottom. It takes more than one electron at once, but there the charge 0 lies 0.06 eV higher, so near that a negative U isn't shown.", "Counting from the valence-band top, the study from r²SCAN's energies, in HSE06's gap of 0.9 eV, has (+1/−1) at 0.57 eV. That puts (+1/−1) 0.32 eV below HSE06's conduction-band bottom.", "At a charge of +1, it has 1 S at 1.38 Å. At a charge of −1, it has 1 P at 1.41 Å."]}, "run_times": {"this_property": ["Our DFT code, r²SCAN DFPT permittivity and Born charges with their ground state (12 atoms, 160 k-points, further k-points of its own for the field's response): 6 s on one H100 GPU.", "Our DFT code, RPA@r²SCAN dielectric matrix at one q-point with its ground state (12 atoms, 4 k-points, 1,041 empty bands, 150 eV screening cutoff): 26 s on 16 vCPUs (AMD EPYC).", "Our DFT code, DD-RSH-CAM single point, 2 runs (12 atoms, 64 k-points): 65 to 88 s each on 16 vCPUs (AMD EPYC).", "Our DFT code, DD-RSH-CAM's screened stand-in single point with band energies (12 atoms, 64 k-points, bands at 1 k-point): 98 s on 16 vCPUs (AMD EPYC).", "Our DFT code, r²SCAN single point (12 atoms, 48 k-points): 8 s on 4 vCPUs (AMD EPYC).", "Our DFT code, HSE06 single point with band energies (12 atoms, 64 k-points, bands at 1 k-point): 65 s on 16 vCPUs (AMD EPYC).", "Our DFT code, HSE06 single point (12 atoms, 64 k-points): 46 s on 16 vCPUs (AMD EPYC).", "Our DFT code, r²SCAN single point with band energies (12 atoms, 120 k-points, bands at 4 k-points): 10 s on 4 vCPUs (AMD EPYC).", "Our DFT code, r²SCAN DFPT permittivity and Born charges with their ground state (12 atoms, 30 k-points): 1.8 min on 16 vCPUs (AMD EPYC).", "Our DFT code, r²SCAN DFPT Γ-point phonons with their ground state (12 atoms, 30 k-points): 6.3 min on 16 vCPUs (AMD EPYC).", "pydefect, finite-size charge corrections, 15 runs: 2 to 3 s each on 4 vCPUs (AMD EPYC), summing to 39 s.", "Its runs, timed or not, include those on the perfect crystal, and the semilocal search for the defect's structures."]}}